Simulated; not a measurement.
{"formula": "CdS", "space_group": "F-43m", "property": "point defect", "of": {"defect": "P on S's site"}, "method": {"name": "r²SCAN supercell at one k-point, searched from several starting structures in PBEsol, corrected for its size, and set against HSE06's band edges, with the energies of the states that are stable or nearly so from a larger supercell of 128 atoms", "program": "VASP 6.6.1, with our DFT code for the band edges and the permittivity, and pydefect 0.10.1 for the correction", "known_error": "Twenty-four acceptors' levels were 0.26 eV from measured ones on average, and mostly too deep, and localised holes were up to 0.8 eV too deep; formation energies were 0.5 eV off for Schottky and Frenkel pairs, nearly all in halides, and a like calculation of neutral oxygen vacancies was 0.8 eV off; those tests had no larger supercell, with which 21 acceptors' error fell from 0.22 to 0.16 eV."}, "notes": ["The remaining notes are on the crystal's structure and ground state.", "The gap in r²SCAN is typically 20 to 30% too narrow, by our tests."], "caution": "Some of these results are doubtful; see the notes after them.", "values": {"host_band_gap_eV": 2.11, "stable_charges": [2, 1, 0, -1], "transition_levels": [{"charges": "+2/+1", "above_valence_band_eV": 0.34, "below_conduction_band_eV": 1.77}, {"charges": "+1/0", "above_valence_band_eV": null, "below_conduction_band_eV": null}, {"charges": "0/-1", "above_valence_band_eV": 0.97, "below_conduction_band_eV": 1.14, "kind": "hole localised at the defect"}], "formation_energy_with_fermi_level_at_valence_band_top_eV": {"+3": 0.8, "+2": 0.62, "+1": 0.96, "0": 1.32, "-1": 2.29}, "formation_energy_with_fermi_level_in_mid_gap_eV": 1.24, "growth_for_these_energies": {"favours_the_defect": "most", "chemical_potentials_from_elements_at_0_K_eV": {"P": -0.27, "S": -1.54}, "in_equilibrium_with": ["solid CdP₂ from the Materials Project", "solid Cd₃P₂ from the Materials Project"]}, "unpaired_electrons": {"+2": 1, "+1": 0, "0": 1, "-1": 0}}, "measured": ["Measured on CdS (P63mc): defect level above the valence band 600 meV (for P, acceptor, deeper of two levels).", "Measured on CdS (P63mc): defect level above the valence band 600 meV (for P, acceptor, deeper of two listed levels).", "Measured on CdS (P63mc): defect level above the valence band 0.13 eV (for P, acceptor, activation energy, P-ion-implanted n-type CdS, residual damage).", "Measured on CdS (P63mc): defect level above the valence band 600 meV, or 0.6 eV (for P, acceptor, deeper of two levels).", "Measured on CdS (P63mc): defect level above the valence band 600 meV, or 0.6 eV (for P, acceptor, deeper of two listed levels)."], "structure": {"cell": {"a": 5.878}, "sites": [["Cd", "4a", 0, 0, 0], ["S", "4c", 0.25, 0.25, 0.25]], "relaxed_in": "r²SCAN", "starting_structure": "a measured one from the Crystallography Open Database"}, "ground_state": {"method": "r²SCAN", "program": "our DFT code", "energy_above_hull_meV_per_atom": 0, "magnetic_order": "none"}, "notes_on_the_results": {"notes": ["Charges from +3 to −1 were calculated, in a supercell of 54 atoms whose images lie 12.5 Å apart. There, at one mean-value k-point, away from Γ, VASP relaxed 16 defect structures with PBEsol, and then, with r²SCAN, the best at each charge that the defect held. A relaxation stops, often at its first step in the second functional, once it is predicted to gain under 4 meV more in the first or 8 meV in the second, and that gain is counted. One that runs out of steps may have up to 50 meV left. The size correction (after Kumagai and Oba) uses a static permittivity of 9.1.", "Aligned by the mean electrostatic potential, HSE06's valence-band top lies 0.38 eV below r²SCAN's, and its conduction-band bottom 0.20 eV above r²SCAN's, whose gap is 1.53 eV with the supercell's settings. Unless it is said below, a deep level stays put while those edges move, so its depth changes by that edge's shift.", "With r²SCAN, VASP also relaxed the states that are stable or nearly so in a larger supercell, of 128 atoms whose images lie 16.6 Å apart, and corrected them likewise. That changed their energies by −0.08 eV at +3, −0.05 eV at +2, +0.16 eV at +1, +0.06 eV at 0, +0.07 eV at 0 with the hole trapped and −0.02 eV at −1. The results include those changes, while the structures, the relaxation that follows a capture and any other state's energy are the first cell's. Counting from the valence-band top, the first cell alone gave (+2/+1) at 0.13 eV; (+1/0) unsettled at 0.45 eV; (0/−1) at 1.07 eV. A still larger cell might move (+2/+1) by up to as much again, either way.", "The level (+1/0) isn't settled, since if the localised hole comes out too deep, it comes out too near the valence band. The crossing (+1/−1) doesn't depend on that, and lies 0.67 eV above the valence-band top. At the level (0/−1) the hole is localised on a single P (one with 4 Cd neighbours). Its energy is taken from the orbital that it empties, in the distorted cell with that orbital filled, since r²SCAN would spread it out, and moves with the valence-band top from r²SCAN to HSE06.", "At a charge of −1, it has 4 Cd at 2.46 Å, where S had 4 Cd at 2.55 Å. At a charge of +1, it has 1 S at 2.21 Å and 3 Cd at 2.54 to 2.73 Å, where S had 4 Cd at 2.55 Å, and lies 0.7 Å off the site, and one S atom has moved 1.3 Å towards the defect's site. At a charge of +2, with one unpaired electron and 49% of the atoms' spin on one P, it has 1 S at 2.11 Å and 3 Cd at 2.57 to 2.70 Å, where S had 4 Cd at 2.55 Å, and lies 1.1 Å off the site, and one S atom has moved 1.1 Å towards the defect's site. At a charge of 0 the defect has the localised hole. 36% of its orbital is on one P, with 20% in all on two S and 19% in all on two Cd nearby. The P's 4 bonds to Cd, of 2.46 Å, lengthen by between 0.03 and 0.11 Å.", "The following capture's numbers are only for information, and aren't settled, since the carrier is loosely trapped, and in GaN such a one's emission came out 0.8 eV too low. At a charge of 0 the defect can capture an electron from the conduction-band bottom, which frees 1.14 eV. The atoms then move, by 3.0 amu^½ Å in mass-weighted distance, and give 0.32 eV to phonons, so the emission peaks at 0.82 eV. Of that relaxation, 0.13 eV is the correction for the cell's size, mostly for the ions' polarisation beyond it. The motion and its forces are only those within the cell. By the forces that set off that motion, the phonons' mean energy is 26 meV, and so the Huang–Rhys factor is 12. That makes the band 0.21 eV wide at half its height in the cold, and 0.31 eV at 300 K. The two states' parabolas cross 0.53 eV up, which is the classical barrier to capture without light. Any error in HSE06's gap passes into these energies.", "These numbers aren't settled, and are only for information. Counted from the valence-band top, the runs put the level (+1/0) at 0.36 eV.", "At a charge of +3, where it isn't stable, the last carriers may be the band's own, which only so small a cell holds near the defect. The size correction reaches 1.5 eV in the first supercell, so the energy at a charge of +3 is less sure. The level (+2/+1) lies inside r²SCAN's own valence band, and would leave the gap if it moved with that edge to HSE06's. In GaN, two holes that spread as far over their neighbours as this one still came out about 0.2 eV too deep in the larger supercell. The charge +1 is stable by only 0.01 eV, which is within this method's error, so it may not be stable at all. Only the nearest neighbours are listed, so longer bonds may be left out.", "Another form of this crystal is 3 meV per atom lower, so this one may be unstable to a distortion that this supercell can't hold."]}, "run_times": {"this_property": ["Our DFT code, r²SCAN single point (2 atoms, 6×6×6 k-mesh): 3 s on 4 vCPUs (AMD EPYC).", "Our DFT code, HSE06 single point (2 atoms, 6×6×6 k-mesh): 4 s on 16 vCPUs (AMD EPYC).", "Our DFT code, r²SCAN single point with band energies (2 atoms, 7×7×7 k-mesh, bands at 4 k-points): 4 s on 4 vCPUs (AMD EPYC).", "Our DFT code, r²SCAN DFPT Γ-point phonons, permittivity and Born charges with their ground state (2 atoms, 7×7×7 k-mesh, 9×9×9 k-mesh for the density and further k-points of its own for the field's response): 11 s on 4 vCPUs (AMD EPYC).", "pydefect, finite-size charge corrections, 27 runs: 2 to 3 s each on 4 vCPUs (AMD EPYC), summing to 69 s.", "Its runs, timed or not, include those on the perfect crystal, and any on an element, but not those behind its hull of competing phases."]}}